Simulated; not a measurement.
{"material": "amorphous Sr₀.₈Hf₀.₂O₁.₂ on GaN", "family": "amorphous insulators on GaN and silicon carbide", "design": {"channel": "GaN", "host": "Sr", "guest": "Hf", "share": 0.2, "nitrogen": 0}, "what": "band alignment of amorphous Sr₀.₈Hf₀.₂O₁.₂ on GaN(0001)", "method": "The line-up is the mean of 10 stacks in r²SCAN, and the insulator's edges are the median of 4 vibrating cells in dielectric-dependent PBE0. All were quenched with the learned potential PET-MAD. The channel's edges are HSE06's, with spin–orbit coupling. The code is our DFT code, but for the channel's lattice and spin–orbit shift and the permittivity, which are VASP's. The interfaces are abrupt, with no interlayer. A stack has a gap if r²SCAN gives it over 0.3 eV at its one k-point. The others are averaged in, and the barriers are unsound if they are the majority. VASP is version 6.6.1, in our patched build r9 for the channel, and our patched build r10 for the permittivity. Stacks and cells of the glass are tested by their structures, with limits of our own, and those that fail are left out of the means. A stack fails if no chain of bonds leads through its insulator, if it holds a molecule of N₂, or if it partly crystallised. A cell of the glass fails for either of the last two reasons, and also counts as partly crystallised if neighbouring cations' bond-order vectors q₆ overlap by over 0.5 on average. One with a bond between two anions is also run in r²SCAN on 2×2×2 k-points, and fails unless it has a gap of at least 0.5 eV there. Any that fail several tests are counted under only one. The method's own check against measurements was made without these tests. PET-MAD gives forces in two ways, as the gradient of its energy and by a quicker direct prediction, which needn't agree with it. The glass alone was quenched with the gradient. The stacks, and the glasses in the method's own check against measurements, were quenched with the direct forces. On average, the middles of the stacks' films are 85% as dense as the glass. The optical permittivity is from r²SCAN in VASP.", "check_against_measurements": {"summary": "Barriers for holes were compared with 18 photoemission values from three groups, mostly of simple oxides on GaN. A change of insulator within one group's values was 0.63 eV off, against 1.03 eV for predicting no change, but among the metal oxides alone it was hardly better than predicting no change. Barriers for electrons failed the same check (1.6 eV off, no better than no change), and oxynitrides, the interface's own dipole and the other properties are unchecked.", "properties": {"barrier for holes": {"bar": "missed, with an error in a change of 0.63 eV, where 0.5 was allowed and predicting no change gives 1.03", "least_change_taken_as_resolved": "0.65 eV"}}, "failed": {"barrier for electrons": "an error in a change of 1.63 eV, against a bar of 0.50 and 1.60 for predicting no change"}}, "known_limit": "Against 12 measured cases on GaN and SiC, ten of this method's conduction edges were within about 0.8 eV, as often high as low. MgO's was about 3 eV too low, and that of an oxide of Al and Ti 1.5 eV too high. So a change in the barrier for electrons between insulators was no better than predicting none.", "caveats": ["By our own rule, a cell is partly crystallised if its cations' strongest Bragg peak is over half a perfect crystal's. Glassy ones have 0.15 to 0.4 of it, and some lie between.", "The hybrid's gaps of these glasses can miss those of real films by about 2 eV either way. Silica's is 9.9 eV against a measured 8.9 (Afanas'ev and Stesmans, 2000), and MgO's barriers on GaN are 2.3 eV for holes and 0.1 for electrons, against a measured 1.2 and 2.8 (Supardan and colleagues, 2019)."], "percent_of_stacks_with_a_gap": 100.0, "channel_gap_ev": 3.154, "values": {"electron_barrier_ev": 1.545, "hole_barrier_ev": 0.157, "insulator_gap_ev": 4.856, "density_g_cm3": 5.081, "optical_permittivity": 3.273}, "standard_errors_of_sampling": {"electron_barrier_ev": 0.124, "hole_barrier_ev": 0.12, "insulator_gap_ev": 0.087, "density_g_cm3": 0.069, "optical_permittivity": 0.033}, "tests_of_the_structures": {"stacks": {"calculated": 10, "passed": 10}, "cells_of_the_glass": {"calculated": 6, "passed": 4, "partly_crystallised": 2}}, "definitions": "The barrier for holes is the channel's valence edge less the insulator's, and that for electrons is the insulator's conduction edge less the channel's. By our own rule, the glass's valence edge passes over one filled level for every 20 anions, which in oxides usually puts it 0.2 to 0.7 eV under the highest, and with nitrogen can put it further. Its conduction edge passes over up to as many empty levels that are spread over fewer than ten atoms.", "run_times": ["r²SCAN and HSE06 on the channel's crystal in our DFT code (4 atoms): 11 s on 16 vCPUs (Intel Xeon).", "melt and quench of the insulator on the channel with PET-MAD, 10 runs (287 atoms): 746 to 2,207 s each on 16 vCPUs (AMD EPYC, Intel Xeon).", "r²SCAN relaxation of the stack in our DFT code, 10 runs (377 atoms): 591 to 1,157 s each on 16 vCPUs (AMD EPYC, Intel Xeon).", "melt, quench and vibrations of the glass with PET-MAD, on its energy's gradient, 6 runs (99 atoms): 3,194 to 3,495 s each on 4 vCPUs (AMD EPYC).", "r²SCAN relaxation of the glass in our DFT code, 6 runs (99 atoms): 120 to 532 s each on 16 vCPUs (AMD EPYC).", "levels of the glass in our DFT code, once with HSE06 and twice with dielectric-dependent PBE0, 6 runs (99 atoms): 328 to 472 s each on 16 vCPUs (AMD EPYC)."]}